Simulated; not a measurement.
{"film": "amorphous Ga–Zn oxide (Ga:Zn = 2:1)", "defect": "two H in an oxygen vacancy", "series": "Pairs of H in oxygen vacancies in amorphous Ga–Zn oxide (Ga:Zn = 2:1), from site to site", "method": "Plane-wave PAW DFT in our DFT code, at the one k-point (¼, ¼, ¼) and at the film's own fixed lattice. r²SCAN found the structures, with the middle of a smooth cutoff at 330 eV in the searches and then at 540 eV. HSE06, DD-PBE0 and HISS are single points at those structures, at 510 eV. DD-PBE0 has 1/ε∞ = 0.313 of exact exchange, by the film's calculated ε∞, and HISS is a double range-separated hybrid. An even number of electrons was relaxed without spin, and then tested for a lower magnetic state in r²SCAN, but in the hybrids only at saddles with a narrow gap. \"HSE06, relaxed\" is no single point, but has each structure converged again in HSE06. At each charge DFT relaxed starting structures about the site, and for a full shell that stayed there a learned potential proposed more. The lowest form at the site was taken, which needn't be the lowest in the cell. Where hops were searched, it then settled, step by step, into any lower minimum that it reaches with its electrons kept, either over less than 0.2 eV or, if that minimum is no hop away, by a way no higher than its lowest hop. Values are for the settled form unless they say otherwise. At charge 0 only forms with both H on metals were searched, and others may lie lower. At +2, which was searched less widely, the pair is H₂, or one H on metal with a hydroxyl near it. A formation energy has the Fermi level at the conduction edge, counts O from ½O₂ and H from ½H₂ at rest, and has Kumagai and Oba's correction for a charge's images. A level (q/q′) is the Fermi level at which those charges tie. Levels are counted from the same method's conduction edge in the perfect cell, with its atoms at rest, so a negative one is in the gap and a positive one in the band. That edge is at Γ, from a 2×2×2 mesh. Electrons that spread over more than a quarter of the atoms are the band's, and give no value. Atoms' shares and charges, lengths and harmonic wavenumbers are r²SCAN's. A free energy adds the ideal gas and three modes for each atom that comes or goes, and no other change in the film's vibrations or edges. To see whether the glass itself had relaxed, each full shell's form was undone, with any missing O put back in the best of up to 25 holes. A form one hop away wasn't, and may include such a gain. It's the end of one of the lowest few hops, and others may end lower. In, Ga and Zn count as bonded to O within 2.65, 2.35 and 2.5 Å, and to H within 2.45, 2.2 and 2.25. A bond to O is broken or made if it passes that by 0.15 Å on both sides. Coordinates are in Å from the O, the vacant site, the H or the middle of two H.", "film's_making": "The film is modelled by 8 cubic, periodic and stoichiometric cells of 168 atoms, with no surface and no hydrogen of their own. A learned potential cooled each from a melt, at 10 K/ps from 1,900 to 700 K, at no pressure. r²SCAN relaxed the cells to zero pressure, though a cube keeps a shear stress of about 1 GPa, and aged them: it put a vacancy (neutral, and +2) or a proton at each O, or a hydride beside each metal atom, relaxed, undid that and relaxed again, and kept any form that was over 0.04 eV lower with no O–O or metal–metal bond. A wider search can still find lower ones. A sputtered or ALD film isn't made so, and its structure may differ.", "known_errors": "At 34 sites r²SCAN's search was repeated with twice the effort and another seed. Of their 60 forms, 49 kept their energy within 0.05 eV. Seven came out lower, by up to 0.4 eV (about 30% of r²SCAN's gap), and four higher, by up to 0.75. Forms in five compositions were relaxed again in cells eight times as large, in r²SCAN at the lower cutoff and with no new search. Some bare vacancies then gave their electrons to the band, and fell by 0.4 to 1.5 eV (30% of r²SCAN's gap or more), so the small cell can hold forms that a film wouldn't. They were all three neutral ones whose filled level lay within 0.3 eV of the conduction edge, three of 13 from there to 0.7, and seven of nine at +1 within 0.6, but none of 13 deeper forms. With electrons kept at the defect, 39 levels moved by 0.05 eV (root mean square; 4% of that gap), and 81 formation energies by 0.06, but 20 others, in which more than five atoms move over 0.5 Å, by 0.18 (15%). At the same structures, 16 r²SCAN levels differed in VASP by 0.04 eV, and 40 formation energies by 0.07 (root mean squares; 3 and 5% of the gap). From each method's conduction edge, 29 levels lay on average 0.57 eV higher in r²SCAN than in the RPA with G₀W₀'s edge, and 0.40 higher in HSE06 (19 and 14% of G₀W₀'s gap). DD-PBE0's and HISS's differed from the RPA's by 2 and 5% of it (root mean squares), though their gaps are 17% wider.", "lab_check": "We found no measured thermodynamic level or formation energy of this defect in an amorphous film, so those and their trends with composition are unchecked. HSE06's gap of amorphous InGaZnO₄ is 21% under measured ones, and DD-PBE0's and HISS's are 8 to 9% over.", "cell": {"atoms": "Ga48 Zn24 O96", "side_Å": 12.9, "film's_density_g/cm³": 5.08}, "site": "cell 7, site 112 (Ga2Zn), an O that was chosen at random, apart from its cell's others", "that_O_in_the_perfect_film": {"its_metals_(and_how_many_O_each_has)": "Ga at 1.84 Å (5 O), Ga at 1.88 Å (4 O), Zn at 1.96 Å (4 O)", "Bader_charge_e": -1.32, "electron's_potential_energy_over_the_mean_at_O_eV": 0.31}, "cell's_gap_eV": {"r²SCAN": 1.65, "HSE06": 2.89, "DD-PBE0": 4.23, "HISS": 3.79, "HSE06, relaxed": 2.83}, "calculated_static_permittivity_in_the_correction": 10.4, "charges": [{"charge": "+2", "starting_structures": "31, of which 2 went to another place or bonding", "hydrogen_is": "one H on metal and a hydroxyl", "hydrogen": [{"nearest_O_Å": 2.628, "its_metals": "Ga at 1.65 Å (4 O), Zn at 1.68 Å (3 O)", "other_H_Å": 4.41, "Bader_charge_e": -0.46}, {"nearest_O_Å": 0.975, "next_O_Å": 2.2, "between_those_O_Å": 2.57, "nearest_O's_metals": "Ga at 2.03 Å (5 O), Ga at 2.04 Å (5 O), Zn at 2.11 Å (4 O)", "other_H_Å": 4.41, "Bader_charge_e": 0.62}], "from_the_chosen_site_Å": 2.1, "film's_change": {"furthest_move": "Ga by 1.50 Å", "move_over_0.5_Å": "1 Ga, 3 Zn and 3 O", "bonds_broken": "3 Zn–O", "bonds_made": "1 Ga–O and 2 Zn–O"}, "H's_wavenumbers_cm⁻¹": [3607, 1800, 995, 958, 820, 548], "formation_energy_eV": {"r²SCAN": 3.34, "HSE06": 3.75, "DD-PBE0": 4.91, "HISS": 4.74, "HSE06, relaxed": 3.86}, "of_which_the_images'_correction_in_r²SCAN_eV": 0.48, "to_add_for_a_free_energy_eV": {"note": "Those two gases can't be in equilibrium together. In H₂, water sets a far lower potential for O, which wasn't calculated."}}, {"charge": "+1", "starting_structures": "2, of which 1 gave electrons to the conduction band", "hydrogen_is": "two H on metals", "hydrogen": [{"nearest_O_Å": 2.463, "its_metals": "Ga at 1.73 Å (3 O), Zn at 1.83 Å (3 O), Ga at 2.13 Å (4 O)", "other_H_Å": 1.773, "Bader_charge_e": -0.34}, {"nearest_O_Å": 2.55, "its_metals": "Zn at 1.75 Å (3 O), Ga at 1.88 Å (4 O)", "other_H_Å": 1.773, "Bader_charge_e": -0.25}], "from_the_chosen_site_Å": 0.53, "film's_change": {"furthest_move": "O by 0.65 Å", "move_over_0.5_Å": "1 O", "bonds_broken": "1 Ga–O", "bonds_made": "1 Ga–O"}, "formation_energy_eV": {"r²SCAN": 6.05, "HSE06": 6.48, "DD-PBE0": 7.16, "HISS": 7.28}, "of_which_the_images'_correction_in_r²SCAN_eV": 0.12}, {"charge": "0", "starting_structures": "39", "hydrogen_is": "two H on metals", "hydrogen": [{"nearest_O_Å": 2.47, "its_metals": "Ga at 1.57 Å (3 O), Ga at 1.91 Å (4 O), Zn at 2.24 Å (3 O)", "other_H_Å": 2.183, "Bader_charge_e": -0.5}, {"nearest_O_Å": 2.581, "its_metals": "Ga at 1.72 Å (4 O), Zn at 1.73 Å (3 O)", "other_H_Å": 2.183, "Bader_charge_e": -0.47}], "from_the_chosen_site_Å": 0.52, "film's_change": {"furthest_move": "O by 0.60 Å", "move_over_0.5_Å": "1 O", "bonds_broken": "1 Ga–O", "bonds_made": "1 Ga–O"}, "H's_wavenumbers_cm⁻¹": [2009, 1472, 1133, 816, 716, 682], "formation_energy_eV": {"r²SCAN": 4.36, "HSE06": 4.27, "DD-PBE0": 4.3, "HISS": 4.51, "HSE06, relaxed": 4.29}, "to_add_for_a_free_energy_eV": {"for its H, against 0.05 bar of H₂": {"100 °C": 0.66, "250 °C": 0.9}, "note": "Those two gases can't be in equilibrium together. In H₂, water sets a far lower potential for O, which wasn't calculated."}}], "level_(+2/0)_from_the_conduction_edge_eV": {"r²SCAN": 0.51, "HSE06": 0.26, "DD-PBE0": -0.3, "HISS": -0.12, "HSE06, relaxed": 0.21}, "stable_charge_at_the_conduction_edge,_before_any_hop": {"r²SCAN": "+2", "HSE06": "+2", "DD-PBE0": "0", "HISS": "0", "HSE06, relaxed": "+2"}, "those_methods_agree_on_it": false, "formation_energy_of_this_site's_vacancy_with_no_H,_before_any_settling_elsewhere,_by_charge_eV": {"+2": {"r²SCAN": 4.59, "HSE06": 4.98, "DD-PBE0": 6.18, "HISS": 6.05, "HSE06, relaxed": 5.09}, "0": {"r²SCAN": 4.0, "HSE06": 3.81, "DD-PBE0": 3.89, "HISS": 4.11, "HSE06, relaxed": 3.83}}, "energy_of_filling_it_from_H₂,_for_each_H,_with_electrons_at_the_conduction_edge_eV": {"from charge 0 to 0": {"r²SCAN": 0.18, "HSE06": 0.23, "DD-PBE0": 0.2, "HISS": 0.2, "HSE06, relaxed": 0.23}, "from charge +2 to 0": {"r²SCAN": -0.12, "HSE06": -0.36, "DD-PBE0": -0.94, "HISS": -0.77, "HSE06, relaxed": -0.4}}, "repeats": [{"method": "Exact exchange with RPA correlation in our DFT code, on r²SCAN's orbitals, with a screening cutoff of 200 eV and at the same k-point and structures. The program warns of so coarse a mesh, but in one InGaZnO₄ cell a 2×2×2 one moved a level and two barriers by under 0.01 eV (about 1% of a barrier). The gap and the edge are G₀W₀'s, on r²SCAN, with a 2×2×2 mesh and a screening cutoff of 100 eV, and the images' correction is r²SCAN's.", "cell's_gap_eV": 3.69, "level_(+2/0)_from_the_conduction_edge_eV": -0.28}], "notes": ["At charge +2, the film doesn't go back once the defect is undone, but in r²SCAN stays 0.40 eV over where it began.", "At charge +1, relaxing in HSE06 led to another structure, with a move of 0.5 Å, so that has no value."], "note_on_the_runs": "A run of rough relaxations has up to four, with the time of all and the steps of the longest.", "run_times": ["rough r²SCAN relaxations of a search, in our DFT code, 28 runs (168 to 169 atoms): 161 to 1,906 s each on 4 vCPUs (AMD EPYC, Intel Xeon).", "relaxations with a learned potential, and not DFT, 2 runs (169 atoms): 5 to 7 s each on one shared H100.", "r²SCAN relaxation and single point, in our DFT code, 5 runs (168 to 169 atoms): 229 to 623 s each on 8 vCPUs (Intel Xeon).", "single points in HSE06, DD-PBE0, HISS, with the search for lower states, in our DFT code, 3 runs (169 atoms): 45 to 124 s each on one H100.", "HSE06 relaxation and single point, in our DFT code, 3 runs (169 atoms): 24 to 68 s each on one H100.", "r²SCAN force constants by finite differences, in our DFT code, 3 runs (168 to 169 atoms): 420 to 1,016 s each on 8 vCPUs (Intel Xeon).", "the molecule O₂ in each method, in our DFT code (2 atoms): 43 s on one H200.", "the molecule H₂ in each method, in our DFT code (2 atoms): 56 s on one H200.", "single point with r²SCAN, then GW, in our DFT code (168 atoms): 38 s on one H100.", "single point with r²SCAN, then the RPA, in our DFT code, 2 runs (169 atoms): 107 to 112 s each on one H100.", "rough r²SCAN relaxations of a search, in our DFT code (168 atoms): 8 s on one H200.", "r²SCAN relaxation and single point, in our DFT code (168 atoms): 11 s on one H200.", "single points in HSE06, DD-PBE0, HISS, with the search for lower states, in our DFT code (168 atoms): 35 s on one H200.", "HSE06 relaxation and single point, in our DFT code (168 atoms): 19 s on one H200.", "single points in r²SCAN, HSE06, DD-PBE0, HISS, with the search for lower states, in our DFT code (168 atoms): 110 s on one H200.", "single points in HSE06, with the search for lower states, in our DFT code (168 atoms): 32 s on one H200."]}